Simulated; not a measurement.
{"material": "amorphous SiO₂/largely crystalline HfO₂ with an oxide layer of 75% Zr and 25% Ga", "family": "dipole layers between amorphous silica and largely crystalline hafnia", "design": {"dopant": "Ga", "codopant": "Zr", "share": 75}, "added_cations_1e14_per_cm2": {"Ga": 1.81, "Zr": 5.44}, "method": "Learned potentials made this structure. NEP89 quenched the two films, and PET-MAD relaxed them, and then, with every mass set to 25 u, melted the middle of the stack at 5000 K, held it at 3200 K for 4.5 ps, cooled it to 1400 K in 9 ps and then to 100 K, and relaxed it. r²SCAN at 500 eV (PAW, Γ point, dipole correction) then relaxed it for up to 12 steps, towards 0.12 eV/Å. Atoms tagged 0 stayed where the potentials put them, and those tagged 2 moved as one body. The undoped stacks' and crystalline oxides' values were calculated beforehand in the DFT code, with the same PAW files. A threshold shift is the vacuum step of a blank, which is the same stack with a layer of HfO₂, less this stack's.", "check_against_measurements": "This method missed its check: for six elements, differences between mean shifts were 0.32 V off, where 0.25 was allowed and predicting no change gives 0.44. That supports a large change's direction, and not its size. The other quantities are unchecked. No measured shift was compared for Ga. No measured shift was compared for Zr.", "limits": "There is no silicon channel, gate metal or fixed charge, and the layer was put at the interface by hand. The potentials have no explicit long-range electrostatics. PET-MAD's energies favour large dipoles more than r²SCAN's do, so it probably exaggerates differences between layers. The slab's free faces can set its gap. The melt's height is fixed by an assumed volume for each oxide, which the added thickness mostly repeats.", "note": "This is one small glass. Its step scatters from glass to glass by 0.6 to 1.2 V, depending on the layer, so only the mean of many is a prediction. A state's shares are as the DFT code divides it among the atoms, and another division would give other shares.", "zero_of_the_shifts": "The blank only adds HfO₂ to HfO₂, which should shift nothing, yet its vacuum step lies 0.26 ± 0.05 V from that of the stack with no layer, for an unknown cause. So the zero of these shifts is unsure by about that much, and those from the blank were mostly more negative than the measured ones. This layer's mean shift is negative from the blank and positive from the stack with no layer, so the calculation doesn't show which way it moves a threshold.", "threshold_shift_of_all_cells_V": {"mean": -0.152, "standard_error": 0.068, "cells": 128, "mean_from_the_stack_with_no_layer": 0.113}, "r2SCAN": {"vacuum_step_hafnia_less_silica_eV": -1.731, "slab_gap_eV": 4.12, "highest_filled_state_shares": {"O": 0.95, "Si": 0.0, "Hf": 0.01, "Zr": 0.02, "Ga": 0.02}, "lowest_empty_state_shares": {"O": 0.39, "Si": 0.0, "Hf": 0.11, "Zr": 0.38, "Ga": 0.12}, "threshold_shift_V": 0.715, "largest_force_left_eV_per_angstrom": 0.095, "dopants": {"Ga": {"effective_coordination_number": 4.18, "oxygen_bond_angstrom": 1.879, "share_of_its_oxygens_on_Si": 0.0, "share_of_its_oxygens_on_Hf": 0.78}, "Zr": {"effective_coordination_number": 5.1, "oxygen_bond_angstrom": 2.06, "share_of_its_oxygens_on_Si": 0.07, "share_of_its_oxygens_on_Hf": 0.78}}, "Si_O_Si_bridges": 47, "oxygens_on_one_Si": 2, "O_O_bonds": 0}, "structure_from_the_learned_potentials": {"cell_angstrom": [10.5, 10.5, 29.0], "elements": "O Si O O O Si Si Si Si O O Si O O O O Si O O O O O O Si O Si O O O O O Si O O O O Si O O Si O O Si O Si Si O O O Si Si Si Si O Si Si O Si O O O Si Si O O O O O O O O O O Hf O O O Hf Hf Hf O O O Hf O O O O Hf Hf Hf Hf O Hf Hf O O O O O Hf Hf O O O Hf Hf Hf O O O O O O O Hf O O O O O O O Hf O O Hf Hf Hf O O Hf O O O O Hf O O O O O O Hf Zr O Ga O O O Zr Zr Zr O Ga O O Zr O O O O O O Zr O O", "tags": "10011101111111000001100011010111011110101011100001010001110100000111000122221112212121111111212211222121222122221112111221121212211122112211221211111111111111111111111", "positions_angstrom": [[4.929, 9.717, 11.86], [4.524, 10.298, 5.756], [1.972, 4.996, 6.302], [3.354, 10.41, 9.894], [1.296, 4.447, 10.179], [2.98, 2.681, 12.036], [3.104, 3.962, 6.872], [9.763, 6.539, 12.036], [5.98, 8.924, 10.928], [0.973, 8.542, 10.087], [8.219, 6.544, 12.589], [0.767, 8.981, 11.626], [3.453, 1.2, 12.387], [7.195, 2.982, 10.393], [4.598, 0.019, 7.394], [3.506, 0.895, 5.093], [0.924, 6.164, 6.767], [7.426, 4.479, 6.149], [9.435, 8.549, 8.466], [0.001, 5.154, 12.38], [7.526, 9.285, 11.205], [1.912, 10.171, 6.698], [0.801, 6.593, 8.336], [9.848, 1.529, 6.1], [3.194, 6.504, 12.925], [6.824, 6.176, 11.785], [3.828, 8.836, 5.532], [8.067, 1.166, 12.057], [4.62, 3.964, 6.205], [1.383, 2.855, 12.278], [3.782, 5.405, 10.715], [10.453, 7.58, 9.279], [3.237, 8.404, 8.05], [3.707, 3.847, 12.886], [5.71, 5.339, 12.603], [0.646, 6.307, 15.022], [3.478, 10.324, 11.537], [7.57, 10.186, 7.349], [7.771, 3.499, 13.08], [2.565, 8.672, 6.576], [10.068, 10.043, 11.774], [9.697, 3.078, 6.507], [8.13, 2.739, 11.714], [5.9, 7.409, 11.367], [4.104, 5.344, 12.317], [2.15, 1.126, 5.976], [9.974, 0.565, 7.413], [9.91, 5.659, 6.383], [6.497, 2.114, 6.736], [2.91, 4.35, 9.867], [7.138, 0.727, 6.166], [8.622, 10.456, 11.186], [8.919, 4.444, 6.855], [8.658, 4.427, 8.473], [4.135, 9.626, 8.679], [7.319, 4.264, 9.402], [5.51, 9.091, 9.382], [0.442, 3.891, 11.463], [6.092, 4.233, 8.351], [2.198, 9.499, 12.116], [2.488, 2.455, 6.872], [8.942, 10.105, 8.231], [6.124, 3.7, 6.808], [1.508, 7.546, 6.093], [8.492, 1.073, 5.321], [7.27, 5.51, 10.396], [8.791, 0.36, 9.637], [9.661, 6.761, 10.426], [3.309, 4.565, 8.337], [6.03, 0.002, 5.22], [0.724, 1.404, 5.243], [3.305, 2.88, 10.446], [3.608, 2.733, 22.089], [5.358, 3.85, 22.371], [0.111, 5.26, 21.889], [5.352, 5.22, 23.84], [5.374, 9.356, 20.153], [7.118, 0.117, 19.736], [7.084, 5.409, 19.848], [7.111, 1.266, 23.48], [7.109, 0.01, 21.898], [8.873, 4.111, 20.251], [1.857, 10.47, 23.852], [5.381, 2.764, 18.373], [7.106, 7.984, 22.081], [5.312, 4.065, 20.245], [1.857, 9.41, 20.29], [0.142, 9.27, 18.44], [0.24, 5.329, 19.802], [3.499, 0.417, 19.791], [4.919, 5.256, 16.426], [10.468, 5.177, 16.427], [3.596, 5.26, 21.889], [1.646, 2.46, 17.691], [8.862, 3.848, 22.373], [8.855, 5.223, 23.84], [1.938, 4.171, 20.166], [5.505, 6.649, 19.797], [8.864, 10.471, 23.85], [5.359, 10.471, 23.853], [5.356, 9.101, 22.38], [3.64, 5.474, 19.774], [3.605, 0.009, 21.896], [3.346, 9.098, 14.572], [0.111, 2.733, 22.091], [3.602, 6.512, 23.474], [1.859, 3.851, 22.377], [0.008, 0.268, 19.844], [0.11, 0.011, 21.892], [0.104, 7.985, 22.084], [5.362, 2.413, 23.9], [1.851, 7.664, 23.904], [8.836, 9.385, 20.229], [3.564, 6.961, 18.242], [3.605, 1.698, 17.984], [3.61, 1.264, 23.48], [5.348, 1.352, 19.886], [7.086, 4.064, 18.35], [6.571, 5.31, 15.136], [1.861, 2.413, 23.907], [5.356, 7.661, 23.902], [1.688, 8.744, 16.495], [5.252, 9.731, 16.738], [7.103, 6.514, 23.469], [0.016, 3.92, 18.346], [7.101, 5.259, 21.885], [5.21, 8.246, 18.387], [8.856, 9.101, 22.376], [0.11, 1.262, 23.48], [5.554, 3.254, 16.283], [8.926, 3.713, 16.204], [9.014, 8.015, 18.142], [7.112, 2.734, 22.086], [8.852, 7.663, 23.901], [8.795, 1.425, 20.004], [1.854, 6.652, 20.132], [1.854, 9.101, 22.377], [3.604, 7.984, 22.09], [7.133, 1.396, 18.016], [4.062, 4.385, 18.09], [1.855, 5.221, 23.851], [8.86, 2.414, 23.907], [8.701, 6.604, 19.543], [0.104, 6.515, 23.474], [1.876, 8.036, 18.659], [7.224, 9.054, 18.232], [7.26, 6.937, 15.618], [10.313, 1.35, 17.904], [1.72, 1.414, 19.685], [3.489, 6.151, 15.542], [7.313, 3.31, 15.055], [3.298, 10.065, 16.192], [8.759, 2.812, 18.479], [0.294, 7.72, 12.58], [0.305, 10.224, 16.71], [9.137, 9.594, 16.441], [1.539, 3.905, 16.391], [2.319, 7.294, 14.514], [1.683, 0.921, 16.258], [3.413, 9.495, 18.327], [7.068, 8.558, 14.899], [6.017, 6.821, 17.132], [9.596, 3.11, 11.098], [7.237, 1.31, 15.063], [7.175, 10.14, 16.054], [0.385, 6.559, 18.049], [8.782, 6.699, 16.626]]}, "structure_after_r2SCAN": {"cell_angstrom": [10.5, 10.5, 29.0], "elements": "O Si O O O Si Si Si Si O O Si O O O O Si O O O O O O Si O Si O O O O O Si O O O O Si O O Si O O Si O Si Si O O O Si Si Si Si O Si Si O Si O O O Si Si O O O O O O O O O O Hf O O O Hf Hf Hf O O O Hf O O O O Hf Hf Hf Hf O Hf Hf O O O O O Hf Hf O O O Hf Hf Hf O O O O O O O Hf O O O O O O O Hf O O Hf Hf Hf O O Hf O O O O Hf O O O O O O Hf Zr O Ga O O O Zr Zr Zr O Ga O O Zr O O O O O O Zr O O", "tags": "10011101111111000001100011010111011110101011100001010001110100000111000122221112212121111111212211222121222122221112111221121212211122112211221211111111111111111111111", "positions_angstrom": [[4.957, 9.817, 11.851], [4.524, 10.298, 5.756], [1.972, 4.996, 6.302], [3.338, 10.404, 9.892], [1.382, 4.551, 10.24], [3.008, 2.704, 12.05], [3.104, 3.962, 6.872], [9.785, 6.566, 12.009], [5.988, 8.962, 10.955], [0.968, 8.558, 10.103], [8.25, 6.568, 12.542], [0.769, 9.001, 11.647], [3.396, 1.201, 12.391], [7.238, 3.178, 10.506], [4.598, 0.019, 7.394], [3.506, 0.895, 5.093], [0.924, 6.164, 6.767], [7.426, 4.479, 6.149], [9.435, 8.549, 8.466], [0.02, 5.193, 12.416], [7.54, 9.33, 11.21], [1.912, 10.171, 6.698], [0.801, 6.593, 8.336], [9.848, 1.529, 6.1], [3.422, 6.506, 12.974], [6.856, 6.234, 11.758], [3.828, 8.836, 5.532], [8.094, 1.238, 12.014], [4.62, 3.964, 6.205], [1.432, 2.946, 12.339], [3.909, 5.388, 10.725], [10.467, 7.589, 9.278], [3.237, 8.404, 8.05], [3.808, 3.827, 12.887], [5.857, 5.274, 12.59], [1.298, 6.426, 15.159], [3.472, 10.336, 11.534], [7.57, 10.186, 7.349], [8.098, 3.536, 13.15], [2.565, 8.672, 6.576], [10.107, 10.117, 11.76], [9.697, 3.078, 6.507], [8.26, 2.814, 11.728], [5.886, 7.485, 11.526], [4.248, 5.304, 12.324], [2.15, 1.126, 5.976], [9.974, 0.565, 7.413], [9.91, 5.659, 6.383], [6.497, 2.114, 6.736], [2.974, 4.378, 9.884], [7.138, 0.727, 6.166], [8.645, 10.5, 11.179], [8.919, 4.444, 6.855], [8.658, 4.427, 8.473], [4.135, 9.626, 8.679], [7.315, 4.367, 9.403], [5.496, 9.068, 9.406], [0.506, 3.96, 11.484], [6.092, 4.233, 8.351], [2.23, 9.462, 12.151], [2.488, 2.455, 6.872], [8.942, 10.105, 8.231], [6.124, 3.7, 6.808], [1.508, 7.546, 6.093], [8.492, 1.073, 5.321], [7.204, 5.709, 10.274], [8.792, 0.378, 9.624], [9.695, 6.724, 10.396], [3.309, 4.565, 8.337], [6.03, 0.002, 5.22], [0.724, 1.404, 5.243], [3.315, 2.891, 10.456], [4.364, 2.835, 22.203], [6.114, 3.952, 22.484], [0.868, 5.362, 22.002], [6.108, 5.323, 23.953], [6.116, 9.453, 20.261], [7.866, 0.214, 19.852], [7.847, 5.502, 19.962], [7.867, 1.369, 23.594], [7.865, 0.112, 22.012], [9.619, 4.202, 20.367], [2.613, 10.573, 23.966], [6.131, 2.862, 18.5], [7.862, 8.086, 22.195], [6.069, 4.163, 20.359], [2.626, 9.507, 20.408], [0.905, 9.374, 18.568], [0.987, 5.432, 19.914], [4.252, 0.508, 19.898], [5.649, 5.349, 16.5], [11.183, 5.253, 16.552], [4.353, 5.363, 22.003], [2.396, 2.569, 17.823], [9.618, 3.951, 22.487], [9.611, 5.325, 23.954], [2.7, 4.264, 20.259], [6.274, 6.746, 19.886], [9.62, 10.573, 23.964], [6.115, 10.574, 23.967], [6.112, 9.204, 22.494], [4.397, 5.574, 19.88], [4.362, 0.111, 22.01], [3.992, 9.203, 14.62], [0.867, 2.836, 22.205], [4.358, 6.614, 23.588], [2.615, 3.953, 22.491], [0.758, 0.372, 19.963], [0.866, 0.113, 22.006], [0.861, 8.087, 22.198], [6.118, 2.516, 24.014], [2.607, 7.766, 24.018], [9.591, 9.477, 20.336], [4.308, 7.056, 18.362], [4.354, 1.821, 18.135], [4.366, 1.366, 23.594], [6.105, 1.448, 20.01], [7.842, 4.165, 18.455], [7.294, 5.404, 15.211], [2.617, 2.515, 24.021], [6.113, 7.763, 24.016], [2.431, 8.816, 16.615], [5.989, 9.811, 16.807], [7.86, 6.616, 23.583], [0.755, 4.016, 18.47], [7.857, 5.362, 21.998], [5.952, 8.343, 18.49], [9.613, 9.204, 22.49], [0.867, 1.364, 23.594], [6.291, 3.336, 16.388], [9.658, 3.811, 16.295], [9.769, 8.112, 18.268], [7.869, 2.837, 22.2], [9.608, 7.766, 24.015], [9.544, 1.52, 20.119], [2.6, 6.748, 20.249], [2.611, 9.204, 22.491], [4.36, 8.086, 22.204], [7.877, 1.488, 18.142], [4.83, 4.498, 18.193], [2.611, 5.324, 23.965], [9.616, 2.516, 24.021], [9.462, 6.698, 19.679], [0.861, 6.618, 23.588], [2.626, 8.135, 18.778], [7.965, 9.143, 18.341], [7.989, 7.015, 15.727], [11.061, 1.449, 18.014], [2.462, 1.505, 19.808], [4.242, 6.249, 15.576], [8.007, 3.381, 15.165], [4.042, 10.138, 16.26], [9.502, 2.901, 18.588], [0.232, 7.768, 12.568], [1.059, 10.318, 16.832], [9.901, 9.669, 16.581], [2.277, 4.003, 16.517], [2.972, 7.386, 14.672], [2.448, 1.001, 16.414], [4.166, 9.593, 18.422], [7.848, 8.644, 15.017], [6.716, 6.926, 17.203], [9.705, 3.138, 11.038], [8.04, 1.385, 15.203], [7.94, 10.21, 16.173], [1.124, 6.659, 18.17], [9.475, 6.772, 16.792]]}, "run_times": ["melt and quench of 2 cells with the learned potential PET-MAD, 64 runs (167 atoms): 3,161 to 8,061 s each on 4 vCPUs (AMD EPYC).", "r²SCAN relaxation, 128 runs (167 atoms): 102 to 1,540 s each on 16 vCPUs (AMD EPYC, Intel Xeon).", "HSE06 single point, 4 runs (167 atoms): 429 to 644 s each on 16 vCPUs (AMD EPYC)."]}